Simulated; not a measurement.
{"formula": "Sn2O(C4O4)·H2O", "space_group": "C2/m", "property": "effective masses", "method": {"name": "r²SCAN+rVV10 without spin–orbit coupling or phonons, as the bare bands' conductivity masses, averaged over each edge's carriers at 300 K", "program": "The DFT code and BoltzTraP2 26.3.1"}, "notes": ["A carrier's mass is the harmonic mean over directions.", "The distance to the next band is the least at one k-point, among the states within 0.1 eV of the edge.", "Coordinates of k are in the reciprocal axes of the conventional cell.", "The remaining notes are on the crystal's structure and ground state.", "The gap in r²SCAN+rVV10 is typically 20 to 30% too narrow, by our tests."], "caution": "Some of these results are doubtful; see the notes after them.", "values": {"electron_mass_mₑ": 3.9, "electron_masses_by_direction_mₑ": {"at 4° from the normal to the ab plane": 3.2, "along b": 3.3, "at 4° from a": 6.9}, "electron_mass_within_layers_mₑ": 3.3, "electron_density_of_states_mass_mₑ": 7.6, "effective_density_of_conduction_states_at_300_K_per_cm3": 5.3e+20, "conduction_bottom_at": "zone-boundary point k = (0.5, 0.5, 0)", "distance_to_the_next_conduction_band_eV": 0.0, "hole_mass_mₑ": 0.83, "hole_masses_by_direction_mₑ": {"at 10° from the normal to the bc plane": 2.3, "across that direction": 0.63}, "hole_mass_within_layers_mₑ": 0.72, "hole_density_of_states_mass_mₑ": 1.4, "effective_density_of_valence_states_at_300_K_per_cm3": 4.3e+19, "valence_top_at": "near k = (0.42, 0, 0.1)", "distance_to_the_next_valence_band_eV": 0.42}, "structure": {"cell": {"a": 12.431, "b": 7.805, "c": 8.211, "beta": 120.61}, "sites": [["Sn", "4g", 0, 0.2129, 0], ["Sn", "4i", 0.3091, 0, 0.1587], ["H", "8j", 0.1193, 0.3966, 0.46], ["C", "8j", 0.1163, 0.0936, 0.4726], ["C", "8j", 0.1834, 0.0935, 0.6798], ["O", "4i", 0.1179, 0, 0.0463], ["O", "4i", 0.3448, 0, 0.4594], ["O", "8j", 0.0755, 0.2088, 0.3491], ["O", "8j", 0.2264, 0.2039, 0.8085]], "relaxed_in": "r²SCAN+rVV10", "starting_structure": "a measured one from the Crystallography Open Database"}, "ground_state": {"method": "r²SCAN+rVV10", "program": "dft", "energy_above_hull_meV_per_atom": 324, "magnetic_order": "none"}, "notes_on_the_results": {"on_the_method": {"known_error": "We have no test on bands as narrow as its electrons', whose masses depend strongly on the functional, and whose real carriers often hop as small polarons, while in our tests the holes' masses of nine semiconductors were 13% off HSE06's."}}, "run_times": {"this_property": ["r²SCAN+rVV10 single point with band energies, 6 runs (28 atoms, 3×3×3 k-mesh): from 6 s (bands at 12 k-points) to 27 s (bands at 320 k-points) on 16 vCPUs (AMD EPYC), summing to 97 s.", "r²SCAN+rVV10 single point with band energies (28 atoms, 3×3×3 k-mesh, bands at 1 k-point): 7 s on 4 vCPUs (AMD EPYC).", "BoltzTraP2, band interpolation and Boltzmann transport (28 atoms, 6 bands, 561 irreducible k-points): 17 s on 4 vCPUs (AMD EPYC).", "Together these used 27 vCPU-minutes."]}}